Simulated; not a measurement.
{"formula": "InP", "space_group": "P6_3mc", "property": "point defect", "of": {"defect": "O on P's site"}, "method": {"name": "HSE06 supercell at one k-point, with the atoms held where r²SCAN+rVV10 left them after a search in PBEsol, and corrected for its size", "program": "VASP 6.6.1, with our DFT code for the band gap and the permittivities, and pydefect 0.10.1 for the correction", "known_error": "Twenty donors' levels were 0.13 eV from measured ones on average, but the eight deeper than 0.1 eV were 0.3 off and the worst 1.2."}, "notes": ["Charges from +1 to −1 were calculated, in a supercell of 48 atoms whose images lie 10.8 Å apart. There, at one mean-value k-point, away from Γ, VASP relaxed eight defect structures with PBEsol, and then, with r²SCAN+rVV10, the best at each charge that the defect held. A relaxation stops, often at its first step in the second functional, once it is predicted to gain under 4 meV more in the first or 8 meV in the second, and that gain is counted. One that runs out of steps may have up to 50 meV left. The size correction (after Kumagai and Oba) uses a static permittivity of 11.8 to 12.5 by axis.", "Only the nearest neighbours are listed, so longer bonds may be left out.", "The remaining notes are on the crystal's structure and ground state.", "The gap in r²SCAN+rVV10 is typically 20 to 30% too narrow, by our tests."], "caution": "Some of these results are doubtful; see the notes after them.", "structure": {"cell": {"a": 4.155, "c": 6.82}, "sites": [["In", "2b", "1/3", "2/3", 0], ["P", "2b", "1/3", "2/3", 0.3745]], "relaxed_in": "r²SCAN+rVV10", "starting_structure": "a calculated one from the Open Quantum Materials Database"}, "values": {"host_band_gap_eV": 1.48, "stable_charges": [1, 0, -1], "transition_levels": [{"charges": "+1/0", "above_valence_band_eV": 1.13, "below_conduction_band_eV": 0.35}, {"charges": "0/-1", "above_valence_band_eV": 1.46, "below_conduction_band_eV": 0.02}]}, "ground_state": {"method": "r²SCAN+rVV10", "program": "our DFT code", "energy_above_hull_meV_per_atom": 0, "magnetic_order": "none"}, "notes_on_the_results": {"notes": ["VASP then ran HSE06 on three of the defect's structures and on the perfect cell, with the atoms held. Those are the states that were stable in r²SCAN or might become so, and the hybrid hasn't tested any other charge. The valence-band top is the perfect cell's highest level, moved by r²SCAN's step from its k-point to the true top, and the gap of 1.5 eV is HSE06's by our DFT code.", "As the Fermi level rises through the gap, the defect's charge goes from +1 to 0, then −1. (+1/0) lies 1.13 eV above the valence-band top and 0.35 eV below the conduction-band bottom. (0/−1) lies 1.46 eV above the valence-band top and 0.02 eV below the conduction-band bottom.", "Counting from the valence-band top, the study from r²SCAN+rVV10's energies, in the same gap, has (+1/0) at 1.04 eV; (0/−1) at 1.37 eV.", "At a charge of +1, it has 4 In at 2.32 to 2.34 Å, where P had 4 In at 2.55 Å. At a charge of 0, with one unpaired electron and 47% of the atoms' spin on four In, it has 4 In at 2.29 Å, where P had 4 In at 2.55 Å. At a charge of −1, it has 4 In at 2.26 Å, where P had 4 In at 2.55 Å.", "The level (0/−1) lies so near the conduction-band bottom that the charge −1 may not be stable.", "Another form of this crystal is 5 meV per atom lower, so this one may be unstable to a distortion that this supercell can't hold."]}, "run_times": {"this_property": ["Our DFT code, r²SCAN single point, 2 runs (4 atoms): 5 s (144 k-points) and 6 s (486 k-points) on 4 vCPUs (AMD EPYC).", "Our DFT code, r²SCAN single point with band energies, 3 runs (4 atoms): from 6 s (245 k-points, bands at 4 k-points) to 9 s (144 k-points, bands at 3 k-points) on 4 vCPUs, summing to 23 s.", "Our DFT code, HSE06 single point (4 atoms, 196 k-points): 13 s on 16 vCPUs (AMD EPYC).", "Our DFT code, r²SCAN DFPT Γ-point phonons, permittivity and Born charges with their ground state (4 atoms, 320 k-points, 847-point k-mesh for the density and further k-points of its own for the field's response): 73 s on 4 vCPUs (AMD EPYC).", "pydefect, finite-size charge corrections, 10 runs: 2 s each on 4 vCPUs, summing to 20 s.", "Its runs, timed or not, include those on the perfect crystal, and the semilocal search for the defect's structures."]}}